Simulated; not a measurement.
{"formula": "Sc3Pd4Zn", "space_group": "R-3m", "property": "orbital make-up of the electronic states", "method": {"name": "r²SCAN, with Löwdin's projections of the states", "program": "our DFT code", "known_error": "In our tests on 61 crystals, our DFT code and VASP agreed within 0.05 eV on a centre and 1 point on a share nine times in ten, but another choice of orbitals often changes a share by 10 to 60% of itself, and typically moves a centre by 0.1 eV, or by 0.3 for an early metal's d and 0.7 for a metal's p."}, "notes": ["Our DFT code projects the states on free atoms' orbitals, made orthogonal by Löwdin's method, and our own script averages over energy, so counts and shares are approximate.", "A shell's centre is the mean energy of the middle 80% of its filled states, over all its element's atoms, and its marks are the means around their 10% and 90% points. Its count includes its share of the bonds, so a formally empty shell has one too.", "In our tests against measurement (in arXiv:1505.05245 and arXiv:2007.11150), r²SCAN put the d states of Zn and Cd 1.6 to 3.2 eV too high.", "Energies are from the Fermi level, and states are counted down to −12 eV, or −17 for Sc 3d and Zn 3d. A shell may have gaps between its marks, so its centre is a mean and needn't be a level. Weight in a distant band can pull a mark far out, and the centre too.", "Densities of states are of both spins, and are converged to about 5%, except beside narrow peaks and in dips. Those at the Fermi level are averaged over about 0.1 eV, so beside a steep edge they take in its tail.", "The rest of the states lies in shells that aren't named, such as most elements' outer s, or in no orbital, as between the atoms. Most metals' empty p shells aren't projected on, so their neighbours' counts and shares take in part of that weight.", "The d shell of Sc is wide enough to take in part of the neighbours' states, so its weight in the filled states and at the Fermi level can be too high."], "values": {"filled_shells": {"Sc 3d": {"electrons_per_atom": 1.8, "centre_eV": -2.56, "lower_mark_eV": -4.7, "upper_mark_eV": -0.2}, "Pd 4d": {"electrons_per_atom": 9.3, "centre_eV": -3.62, "lower_mark_eV": -4.6, "upper_mark_eV": -2.5}, "Zn 3d": {"electrons_per_atom": 10.0, "centre_eV": -7.28, "lower_mark_eV": -7.3, "upper_mark_eV": -7.1}}, "states_at_the_fermi_level_per_eV_per_atom": 0.57, "mean_states_per_eV_per_atom_in_ranges_from_the_fermi_level": {"−1.5 to 0 eV": 0.42, "−0.3 to 0 eV": 0.59, "0 to 0.3 eV": 0.58, "0 to 1.5 eV": 0.75}, "shares_at_the_fermi_level_percent": {"Sc 3d": 48, "Pd 4d": 16, "the rest": 35}, "states_at_the_fermi_level_per_eV_per_atom_of_its_element": {"Sc 3d": 0.74, "Pd 4d": 0.19, "Zn 3d": 0.007}}, "structure": {"cell": {"a": 4.57, "c": 22.322}, "sites": [["Sc", "3a", 0, 0, 0], ["Sc", "6c", 0, 0, 0.2443], ["Pd", "6c", 0, 0, 0.1229], ["Pd", "6c", 0, 0, 0.375], ["Zn", "3b", 0, 0, 0.5]], "relaxed_in": "r²SCAN", "starting_structure": "a calculated one from the Alexandria database"}, "ground_state": {"method": "r²SCAN", "program": "our DFT code", "energy_above_hull_meV_per_atom": 21, "magnetic_order": "none"}, "notes_on_the_results": {"notes": ["Within 1.5 eV of the Fermi level the density of states, per eV and atom and averaged over about 0.1 eV, is highest (1.15) at +1.25 eV. Within 1.5 eV of the Fermi level it is lowest (0.24) at −1.35 eV."]}, "run_times": {"this_property": ["Our DFT code, r²SCAN single point with density of states (8 atoms, 9×9×9 k-mesh, 17×17×17 k-mesh for the density of states): 25 s on 16 vCPUs (AMD EPYC)."]}}